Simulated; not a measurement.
{"subject": "Diffusion of one B adatom on Nb(100)", "series": ["Adatoms on Nb(100), in which the adatom changes", "B adatoms on metals' bcc (100) faces, in which the substrate's metal changes"], "substrate": "The cell has Nb₉₆ and one adatom, in 13.17 × 13.17 Å at 90°, and is 23.7 Å high. It was cut from the bcc crystal (a = 3.294 Å in r²SCAN+rVV10), and its lowest 32 atoms are held. The clean slab was relaxed in each semilocal method, also from one random shake, which found nothing lower by over 0.02 eV. No other reconstruction was tried, whatever the real face does.", "method": {"r²SCAN+rVV10": "Plane-wave PAW in the DFT code, with a cutoff of 450 eV (the middle of a smooth one), 3 × 3 k-points centred on Γ, Gaussian smearing of 0.15 eV extrapolated to zero, and a dipole correction. Sites and saddles were run without spin, unless a test of each found a lower magnetic state. Each site and saddle is converged to 0.03 eV/Å on DFT's own forces, and each saddle's DFT curvature along its path is negative or nearly zero, unless a doubt says otherwise. Forces had an SCF tolerance of 1e-6 eV an atom, which is looser than the default. Each energy had the default, and the program's search for lower electronic states.", "PBEsol": "Converged in the same way at its own lattice constant (-0.7%), with a cutoff of 420 eV. Its points began at r²SCAN+rVV10's, and it had no search of its own for other sites or paths.", "RPBE": "Converged in the same way at its own lattice constant (+1.1%), with a cutoff of 420 eV. Its points began at r²SCAN+rVV10's, and it had no search of its own for other sites or paths.", "search": "The learned potential PET-MAD-S v1.6.0, corrected to this case's 11 r²SCAN+rVV10 points, proposed the structures. From 5 unlike places it found 1 site and traced 1 path between sites. Exchange with the surface's atoms isn't covered. Every energy here is DFT's, but which sites a saddle joins, and the stability of each point in other directions, rest on that corrected potential.", "left_out": "The energies have no zero-point or thermal part, and no spin–orbit coupling. The cell is neutral, and the surface has no defects but those named."}, "known_errors": ["Against 87 measured barriers on flat faces, mostly of metals, r²SCAN+rVV10's median error is 26% (0.08 eV), more often too high than too low, which misses our mark of 20%. Between cases that share an adatom or a substrate and differ by over 0.1 eV, it has the right order in 169 of 186 pairs, with a mean error of 47% of the mean difference. The measurements have errors too, and those of different laboratories sometimes differ severalfold. On the 67 that all three have, the median errors are 25% in r²SCAN+rVV10, 26% in PBEsol and 19% in RPBE.", "Against 26 measured adsorption energies of metal atoms, nearly all on metals, r²SCAN+rVV10's median error is 26% (0.53 eV; always guessing the measured median gives 15%), and it binds too strongly in 21. That misses our mark of 10%.", "A harder search from other starts, begun on another potential, was made for 24 random cases of this sort. It changed none of 31 barriers by over 0.03 eV, and 2 more had a value in only one of the searches. Rearranged structures are only met by chance, and it met one over 0.1 eV below the usual search's lowest in 1 of those cases. In one its lowest site was 1.6 eV (20%) higher.", "In 15 random cases on flat metals, two more layers with a finer k-mesh and more vacuum changed barriers by a mean of 0.01 eV (2% of their mean size) and at most 0.03 eV, and adsorption energies by a mean of 0.04 eV (1% or less of their mean size) and at most 0.14 eV. In 1 case the larger cell gave no barrier. In one more the two cells' lowest sites were unlike structures, 2.8 eV apart.", "In 11 random cases on flat metals, a wider cell changed barriers by a mean of 0.01 eV (3% of their mean size) and at most 0.07 eV, and adsorption energies by a mean of 0.04 eV (1% of their mean size) and at most 0.11 eV. In one more the two cells' lowest sites were unlike structures, 1.1 eV apart."], "meanings": "An adsorption energy is from the clean slab and the free atom, and is negative where the atom binds. A barrier for hopping is the highest saddle on the lowest route that was found from the adatom's lowest site to a copy of it, less that site's energy. A structure counts as rearranged, and not as a site, if an atom of the slab has left its place, or if the adatom lies over 2 Å below where it would touch the slab from above (by covalent radii).", "doubts": ["Some of these results are doubtful; see the notes after them."], "energies_eV": {"barrier for hopping, in the easiest direction": {"r²SCAN+rVV10": 1.888, "PBEsol": 1.87, "RPBE": 1.79}, "adsorption energy": {"r²SCAN+rVV10": -7.543, "PBEsol": -7.836, "RPBE": -6.988}}, "agreement_between_methods": ["The barrier for hopping spans 0.098 eV among these 3 methods, or 5% of their mean size.", "The adsorption energy spans 0.848 eV among these 3 methods, or 11% of their mean size.", "They agree on the sign of each energy that more than one of them gives."], "rates_per_second": {"about": "At 25, 100, 250 and 400 °C, for crossing one copy of that saddle from the site that its barrier counts from, by transition-state theory with no tunnelling or recrossing. The prefactors haven't been checked against measurements, and an error of 0.1 eV in a barrier changes a rate 49-fold at 25 °C and 5.6-fold at 400 °C.", "hopping, in the easiest direction": {"prefactor": "6.2e12, 7.8e12, 1.1e13, 1.4e13 (assumed to be kT/h, so these rates may be tenfold off or more)", "r²SCAN+rVV10": "7.6e-20, 2.5e-13, 7.1e-6, 1.0e-1", "PBEsol": "1.5e-19, 4.3e-13, 1.1e-5, 1.4e-1", "RPBE": "3.4e-18, 5.2e-12, 6.2e-5, 5.6e-1", "fastest_over_slowest": "45, 21, 8.8, 5.4"}}, "routes_in_r²SCAN+rVV10": {"barrier for hopping, in the easiest direction": "Routes of this height span the whole plane. On the corrected potential one of them has 1 move, of 3.3 Å, and advances by (0.0, 3.3) Å."}, "sites_and_saddles_in_r²SCAN+rVV10": {"lowest site": {"place": "a fourfold hollow", "nearest_neighbours_A": "4 Nb at 2.27, 1 Nb at 2.40", "height_over_the_clean_slab's_outermost_atom_A": 0.81, "most_displaced_atom_of_the_slab": "Nb, by 0.22 Å", "adatom's_Bader_charge_e": -1.41, "adatom's_Hirshfeld_moment_muB": 0.0, "change_in_the_work_function_eV": 0.11, "atoms_around_the_adatom_A": "B 0.00 0.00 0.00; Nb -1.54 1.54 -0.66; Nb 1.53 1.54 -0.66; Nb 1.53 -1.54 -0.66; Nb -1.54 -1.53 -0.66; Nb 0.00 0.00 -2.40; Nb 3.28 0.00 -2.24; Nb 0.00 -3.28 -2.24; Nb 0.00 3.28 -2.24; Nb -3.28 0.00 -2.24"}, "saddle of the hop": {"energy_over_the_lowest_site_eV": 1.888, "place": "a bridge", "nearest_neighbours_A": "2 Nb at 2.15, 1 Nb at 2.28, 1 Nb at 2.30", "height_over_the_clean_slab's_outermost_atom_A": 0.3, "most_displaced_atom_of_the_slab": "Nb, by 0.60 Å", "adatom's_Bader_charge_e": -1.24, "adatom's_Hirshfeld_moment_muB": 0.0, "cell's_moment_muB": 1.8, "change_in_the_work_function_eV": 0.11, "adatom's_rough_share_of_the_motion_along_the_path": 0.46, "atoms_around_the_adatom_A": "B 0.00 0.00 0.00; Nb 2.15 0.03 0.02; Nb -2.15 0.03 0.02; Nb 0.00 -1.59 -1.64; Nb 0.00 1.63 -1.62; Nb 1.65 -3.21 -0.32; Nb -1.65 -3.21 -0.31; Nb 1.65 3.26 -0.31; Nb -1.65 3.26 -0.31; Nb 1.64 0.02 -3.34; Nb -1.64 0.02 -3.34; Nb 3.32 -1.63 -1.78; Nb -3.32 -1.63 -1.78; Nb 3.32 1.68 -1.78; Nb -3.32 1.68 -1.78"}}, "clean_surface": {"work_function_eV": {"r²SCAN+rVV10": 3.64, "PBEsol": 3.66, "RPBE": 3.39}, "top_layer's_d_band_centre_from_the_Fermi_level_eV": {"r²SCAN+rVV10": {"Nb": 0.66}}}, "free_atom": {"moment_muB": {"r²SCAN+rVV10": 1.0, "PBEsol": 1.0, "RPBE": 1.0}}, "notes_on_the_results": {"doubts": ["For the saddle of the hop, the program warned in r²SCAN+rVV10 that it couldn't confirm the electronic state as the lowest."]}, "run_times": ["r²SCAN+rVV10 relaxation of a bulk metal in the DFT code (1 atoms): 10 s on 8 vCPUs (AMD EPYC).", "r²SCAN+rVV10 relaxation of a clean slab (96 atoms): 1,505 s on 16 vCPUs (AMD EPYC).", "search for sites and paths on the learned potential PET-MAD-S v1.6.0 (97 atoms): 178 s on 8 vCPUs (AMD EPYC).", "r²SCAN+rVV10 single points that steer the search in the DFT code (97 atoms): 25 s on one H100.", "search for sites and paths on the learned potential PET-MAD-S v1.6.0, corrected to the DFT points so far, 2 runs (97 atoms): 167 to 188 s each on 8 vCPUs (Intel Xeon).", "r²SCAN+rVV10 points that settle a minimum, and its search for lower states, in the DFT code (97 atoms): 91 s on one H100.", "r²SCAN+rVV10 points that settle a saddle, and its search for lower states, in the DFT code (97 atoms): 273 s on one H100.", "r²SCAN+rVV10 single point of a clean slab, with the search for lower states, in the DFT code (96 atoms): 2,869 s on 16 vCPUs (Intel Xeon).", "r²SCAN+rVV10 states of a free atom in the DFT code (1 atoms): 117 s on 8 vCPUs (AMD EPYC).", "PBEsol relaxation of a bulk metal in the DFT code (1 atoms): 8 s on 8 vCPUs (AMD EPYC).", "PBEsol relaxation of a clean slab, 2 runs (96 atoms): 76 to 498 s each on 16 vCPUs (Intel Xeon).", "PBEsol single point of a clean slab, with the search for lower states, in the DFT code (96 atoms): 527 s on 16 vCPUs (Intel Xeon).", "PBEsol states of a free atom in the DFT code (1 atoms): 43 s on 8 vCPUs (AMD EPYC).", "PBEsol points that settle a minimum, and its search for lower states, in the DFT code (97 atoms): 44 s on one H100.", "PBEsol points that settle a saddle, and its search for lower states, in the DFT code (97 atoms): 41 s on one H100.", "RPBE relaxation of a bulk metal in the DFT code (1 atoms): 8 s on 8 vCPUs (AMD EPYC).", "RPBE relaxation of a clean slab, 2 runs (96 atoms): 34 to 669 s each on 16 vCPUs (AMD EPYC).", "RPBE single point of a clean slab, with the search for lower states, in the DFT code (96 atoms): 440 s on 16 vCPUs (AMD EPYC).", "RPBE states of a free atom in the DFT code (1 atoms): 189 s on 8 vCPUs (Intel Xeon).", "RPBE points that settle a minimum, and its search for lower states, in the DFT code (97 atoms): 34 s on one H100.", "RPBE points that settle a saddle, and its search for lower states, in the DFT code (97 atoms): 49 s on one H100."]}